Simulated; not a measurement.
{"formula": "C12H8Br2CoN4", "space_group": "Pnnm", "property": "effective masses", "method": {"name": "r²SCAN+rVV10 without spin–orbit coupling or phonons, as the bare bands' conductivity masses, averaged over each edge's carriers at 300 K", "program": "The DFT code and BoltzTraP2 26.3.1"}, "notes": ["A carrier's mass is the harmonic mean over directions.", "The distance to the next band is the least at one k-point, among the states within 0.1 eV of the edge.", "A density-of-states mass is that of one band with both spins which would hold as many carriers.", "Spin–orbit coupling splits a degenerate valence top, and can make the holes' density-of-states mass lighter.", "The moments are held in their order, which a real crystal may have lost at 300 K. Another order, even of nearly the same energy, can halve or double a heavy mass.", "Values are capped at 50 mₑ. A heavier mass is only rough, and the interpolation's noise can make it far too light.", "Coordinates of k are in the reciprocal axes of the conventional cell.", "The remaining notes are on the crystal's structure and ground state.", "Without a U, the gap in r²SCAN+rVV10 of a compound with moments on an open d shell can be several times too narrow.", "r²SCAN+rVV10 can choose the wrong magnetic order, or give one to a crystal that really has none."], "caution": "Some of these results are doubtful; see the notes after them.", "structure": {"cell": {"a": 6.844, "b": 26.759, "c": 3.696}, "sites": [["Co", "2a", 0, 0, 0], ["C", "4g", 0.0601, 0.2003, 0], ["C", "4g", 0.009, 0.8878, 0], ["C", "4g", 0.0801, 0.839, 0], ["C", "4g", 0.282, 0.831, 0], ["C", "4g", 0.3195, 0.9201, 0], ["C", "4g", 0.4013, 0.8727, 0], ["N", "4g", 0.1843, 0.2296, 0], ["N", "4g", 0.1257, 0.9276, 0], ["H", "4g", 0.1461, 0.1048, 0], ["H", "4g", 0.3406, 0.7935, 0], ["H", "4g", 0.4104, 0.9532, 0], ["H", "4g", 0.4415, 0.1314, 0], ["Br", "4g", 0.2597, 0.529, 0]], "relaxed_in": "r²SCAN+rVV10", "starting_structure": "a measured one from the Crystallography Open Database"}, "values": {"electron_mass_mₑ": 20, "electron_masses_by_direction_mₑ": {"along a": 9.7, "along c": 23, "along b": "over 50"}, "electron_density_of_states_mass_mₑ": 6.7, "effective_density_of_conduction_states_at_300_K_per_cm3": 4.4e+20, "conduction_bottom_at": "Γ", "distance_to_the_next_conduction_band_of_its_spin_eV": 0.0, "distance_to_the_conduction_bottom_of_the_other_spin_eV": 0.42, "hole_mass_mₑ": 5.3, "hole_masses_by_direction_mₑ": {"along c": 1.9, "along a": 19, "along b": "over 50"}, "hole_density_of_states_mass_mₑ": 5.8, "effective_density_of_valence_states_at_300_K_per_cm3": 3.5e+20, "valence_top_at": "zone-boundary point k = (0.5, 0, 0.5)", "distance_to_the_next_valence_band_of_its_spin_eV": 0.0, "distance_to_the_valence_top_of_the_other_spin_eV": 0.01}, "ground_state": {"method": "r²SCAN+rVV10", "program": "dft", "energy_above_hull_meV_per_atom": 286, "magnetic_order": "ferromagnetic", "kind_of_order_is_decided_in_this_method": false}, "notes_on_the_results": {"notes": ["Electrons, whose edge lies at Γ: 9.65 mₑ along a, 22.6 along c and 24000 along b, with a harmonic mean of 20.3. Their density-of-states mass, that of one band with both spins which would hold as many carriers as all their valleys do, is 6.72 mₑ. Two bands of one spin meet at the edge, to within 5 meV. The other spin's edge lies about 0.42 eV higher.", "Holes, whose edge lies at the zone-boundary point k = (0.5, 0, 0.5): 1.94 mₑ along c, 19.0 along a and 9800 along b, with a harmonic mean of 5.29. Their density-of-states mass, that of one band with both spins which would hold as many carriers as all their valleys do, is 5.75 mₑ. Two bands of one spin meet at the edge, to within 5 meV. The other spin's edge lies about 0.01 eV lower.", "HSE06 puts the conduction bottom near k = (0.33, 0, 0.5), so the electrons' masses may differ from these.", "HSE06 puts the valence top at Γ, so the holes' masses may differ from these.", "The gap of these bands, 1.60 eV, is well under HSE06's, 2.95, but HSE06 can overstate the gaps of such compounds, so either may be the nearer.", "The remaining notes are on the crystal's structure and ground state.", "The crystal's relaxation moved far from the starting structure.", "Its volume ends 6% smaller than in the measured structure from which it began. The calculation leaves out thermal and zero-point expansion.", "An atom of Co has a shortest bond of 2.12 Å, against 2.33 in the starting structure.", "The magnetic order is undecided, since the lowest states are too close to rank with confidence."], "on_the_method": {"known_error": "We have no test on magnets or on bands as narrow as its electrons' and holes', whose masses depend strongly on the functional, and whose real carriers often hop as small polarons."}}, "run_times": {"this_property": ["r²SCAN+rVV10 single point with band energies, 7 runs (54 atoms, 56 k-points, spin-polarised): from 31 s (bands at 1 k-point) to 2.4 min (bands at 320 k-points) on 16 vCPUs (AMD EPYC), summing to 9.6 min.", "BoltzTraP2, band interpolation and Boltzmann transport (54 atoms, 18 bands, 280 irreducible k-points): 10 s on 4 vCPUs (AMD EPYC).", "Together these used 2.6 vCPU-hours."]}}